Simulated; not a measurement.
{"formula": "CaPd4Bi", "space_group": "F-43m", "property": "plasma frequency and Fermi velocity", "method": {"name": "r²SCAN", "program": "The DFT code and BoltzTraP2 26.3.1", "known_error": "In our tests on 28 metals, its plasma frequencies missed the measured ones by 13% in the median and were mostly too high, most of all in the magnets Fe and FeSn, at 1.7 and 2.6 times the measured."}, "notes": ["BoltzTraP2 interpolated the bands from 72 irreducible k-points. The sums over the Fermi surface are at 300 K, without spin–orbit coupling. The plasma frequency is Drude's, unscreened. All electrons are taken to have one mean free path λ, which isn't calculated. Correlations that make electrons heavier are left out."], "structure": {"cell": {"a": 7.652}, "sites": [["Ca", "4a", 0, 0, 0], ["Pd", "16e", 0.6248, 0.6248, 0.6248], ["Bi", "4c", 0.25, 0.25, 0.25]], "relaxed_in": "r²SCAN", "starting_structure": "a calculated one from the Alexandria database"}, "values": {"plasma_frequency_eV": 3.66, "rms_fermi_velocity_1e5_m_per_s": 3.55, "resistivity_times_mean_free_path_1e-16_ohm_m2": 14.2}, "ground_state": {"method": "r²SCAN", "program": "dft", "energy_above_hull_meV_per_atom": 73, "magnetic_order": "none"}, "notes_on_the_results": {"notes": ["On their own k-mesh, these sums have 0.76 states per eV and atom at the Fermi level."]}, "run_times": {"this_property": ["r²SCAN single point with band energies, 3 runs (6 atoms, 432 k-points): from 14 s (bands at 35 k-points) to 39 s (bands at 320 k-points) on 4 vCPUs (AMD EPYC), summing to 70 s.", "BoltzTraP2, band interpolation and Boltzmann transport, 2 runs (6 atoms, 4 bands): 4 s (35 irreducible k-points) and 4 s (72 irreducible k-points) on 4 vCPUs (AMD EPYC).", "Together these used 5.2 vCPU-minutes."]}}